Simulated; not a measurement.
{"formula": "Mg3Ni20P6", "space_group": "Fm-3m", "property": "electric field gradients and quadrupole couplings", "method": {"name": "r²SCAN", "program": "our DFT code", "known_error": "In our tests on 74 crystals, 83 quadrupole couplings of various elements lay typically 10% from the measured ones, and within 25% four times in five, though small ones can be far off."}, "notes": ["The gradients are for atoms at rest. Vzz is the tensor's principal value of largest size. A coupling is the size of eQVzz/h, for the isotope's tabulated quadrupole moment Q (Stone, IAEA, INDC(NDS)-0833, 2021). A site's number counts its element's sites in the structure's order."], "caution": "Some of these results are doubtful; see the notes after them.", "values": {"sites": {"Mg1": {"Vzz_1e21_V_per_m2": 0.0}, "Mg2": {"Vzz_1e21_V_per_m2": 0.0}, "Ni1": {"Vzz_1e21_V_per_m2": -2.84, "asymmetry": 0.0, "Vzz_axis": "along ⟨111⟩", "isotope": "61Ni", "quadrupole_coupling_size_MHz": 11.1, "highest_NQR_line_MHz": 5.57}, "Ni2": {"Vzz_1e21_V_per_m2": 4.45, "asymmetry": 0.54, "Vzz_axis": "along ⟨110⟩", "isotope": "61Ni", "quadrupole_coupling_size_MHz": 17.4, "highest_NQR_line_MHz": 9.13}, "P": {"Vzz_1e21_V_per_m2": 1.42, "asymmetry": 0.0}}}, "structure": {"cell": {"a": 10.997}, "sites": [["Mg", "4a", 0, 0, 0], ["Mg", "8c", 0.25, 0.25, 0.25], ["Ni", "32f", 0.3843, 0.3843, 0.3843], ["Ni", "48h", 0, 0.175, 0.175], ["P", "24e", 0.2639, 0, 0]], "relaxed_in": "r²SCAN", "starting_structure": "a calculated one from the Materials Project"}, "ground_state": {"method": "r²SCAN", "program": "our DFT code", "energy_above_hull_meV_per_atom": 0, "magnetic_order": "none"}, "notes_on_the_results": {"notes": ["By Löwdin's projections, Ni1's d orbitals hold 8.95 electrons, and dxy + dx²−y² − (dxz + dyz)/2 − dz² is −0.22, with z along the axis of Vzz; Ni2's d orbitals hold 8.97 electrons, and dxy + dx²−y² − (dxz + dyz)/2 − dz² is +0.23, with z along the axis of Vzz. These counts move charge from anions to cations, so they compare only between sites with like neighbours, and to about 0.03 electron. A positive imbalance makes Vzz more positive, but uneven p orbitals, which aren't counted, often outweigh it.", "The gradient at Ni1 and Ni2 is less sure than the known error says. In our repeats of gradients over 0.3 × 10²¹ V/m² that passed our other checks, our DFT code's and VASP's sizes differed by over a quarter at 17 of 48 sites of Ni and 12 of 44 of Ir, against 4% of all others.", "At P, a coarser mesh of k-points may change the gradient by up to a quarter, or by 0.04 × 10²¹ V/m² where it is small.", "The remaining notes are on the crystal's structure and ground state.", "The ground state's bands, in r²SCAN, touch or overlap only slightly, and that functional can close a real gap."]}, "run_times": {"this_property": ["Our DFT code, r²SCAN single point with electric field gradients (29 atoms, 7×7×7 k-mesh): 15 s on 16 vCPUs (AMD EPYC).", "Our DFT code, r²SCAN single point with electric field gradients (29 atoms, 6×6×6 k-mesh): 36 s on 4 vCPUs (AMD EPYC).", "Our DFT code, r²SCAN single point (29 atoms, 7×7×7 k-mesh): 26 s on 16 vCPUs (AMD EPYC).", "Together these used 13 vCPU-minutes."]}}